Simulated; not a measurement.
{"formula": "V2MoO6", "space_group": "P4_2/mnm", "property": "magnetic ground state among collinear orders", "method": {"name": "r²SCAN+U (U = 1 eV on V and 2.7 eV on Mo)", "program": "dft", "known_error": "On oxides and halides with a U in our tests, it told rightly whether a magnet has a net moment or is an antiferromagnet in 158 of 184, missed measured ordered moments by 0.3 μB on average, and gave an order to 10 of 11 that really have none. Its competing phases and elements may have used one too. Put on one zero, their energies agreed within 0.13 meV per atom in nine of ten, but about one magnetic run in fifty ended in another state."}, "notes": ["The moments are spins alone, and a site's is that within a sphere whose radius is about 0.4 of its atom's shortest bond. That holds only a third to three quarters of a 4d or 5d ion's spin.", "A label such as O1 counts that element's sites, in the structure's order.", "The polarisation is averaged over about 0.1 eV.", "A U can give moments to a compound with one d electron that really has none, as it does the metal SrVO₃, and VO₂, whose ions really pair."], "caution": "Some of these results are doubtful; see the notes after them.", "values": {"magnetic_order": "ferromagnetic", "kind_of_order_is_decided_in_this_method": true, "net_moment_μB_per_formula_unit": 4.0, "magnetisation_T": 0.5, "site_moments_μB": {"V": 1.13, "Mo": 0.85, "O1": -0.07, "O2": -0.07}, "spin_polarisation_at_fermi_level_percent": 100, "whole_band_gap_of_the_insulating_spin_eV": 3.02, "list_of_orders": [{"order": "parallel spins", "energy_meV_per_magnetic_atom": 0}, {"order": "spins opposed in none of the V–V pairs at 3.03 Å, none of the Mo–V pairs at 3.05 Å, 1/4 at 3.54 Å and 1/4 of the V–V pairs at 3.55 Å", "energy_meV_per_magnetic_atom": 44}, {"order": "spins opposed in none of the V–V pairs at 3.03 Å, all of the Mo–V pairs at 3.05 Å, none at 3.54 Å and all of the V–V pairs at 3.55 Å", "energy_meV_per_magnetic_atom": 54}, {"order": "spins opposed in all of the V–V pairs at 3.03 Å, none of the Mo–V pairs at 3.05 Å, half at 3.54 Å and half of the V–V pairs at 3.55 Å", "energy_meV_per_magnetic_atom": 58}]}, "structure": {"cell": {"a": 4.527, "c": 9.125}, "sites": [["V", "4e", 0, 0, 0.334], ["Mo", "2a", 0, 0, 0], ["O", "4f", 0.304, 0.304, 0], ["O", "8j", 0.2991, 0.2991, 0.3311]], "relaxed_in": "r²SCAN+U (U = 1 eV on V and 2.7 eV on Mo)", "starting_structure": "a guess, made by putting other elements into another crystal's structure, and relaxing or resizing it with learned potentials"}, "ground_state": {"method": "r²SCAN+U", "program": "dft", "energy_above_hull_meV_per_atom": 7}, "notes_on_the_results": {"notes": ["By their coarse meshes of k-points, the list's energies can be several meV off.", "This is the lowest state found from 16 collinear starts. The list's distances and energies, per V or Mo atom, are from rougher runs with fewer k-points, on the structure relaxed from parallel spins. With the two compared states relaxed and with the full k-points, the best other state lies 13.8 meV per V or Mo atom higher. The gap depends on the magnetic order: on the k-points of the final runs in r²SCAN+U, an order with opposed spins at +13.8 meV per V or Mo atom has a gap of about 0.3 eV, where the given order has none. The list leaves out further states, from +61 up.", "The electrons with a U may settle in several states, and this is the lowest that a search found in this cell.", "It is a half-metal, with its gap in the minority spin.", "The crystal comes out as a metal with its U, which suits insulators: a U favours moments, and an order of charges or orbitals that would open a gap can be missed."]}}